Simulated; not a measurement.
{"series": "The residual resistivity of PtSi (MnP type) with defects, about 12 for each 100 of all the crystal's sites", "what_changes": "the defect", "about": "These values are gathered from the members' own records, and the series may have further members that aren't given here. A pair of members is compared in the methods that have both. The methods disagree on it if two put it in opposite orders, each by more than any stated margin, and it's otherwise too close to tell if one is within that margin. Signs are counted likewise. A percentage is null where the mean size is within the margin. Agreement between methods doesn't show that they're right.", "quantities": [{"quantity": "the residual resistivity, in µΩ·cm", "methods_and_checks": [{"for": ["O between the sites"], "about": "The Kubo–Greenwood formula on plane-wave DFT in VASP, with our own extrapolation from an added scattering rate η to none, in three random supercells of about 200 sites, with their atoms at rest after relaxations by a learned potential and then PBEsol. That potential alone chose the place between the sites. The cells' scatter leaves a value unsure by several per cent or more, in all the methods alike, so close members' order is unsure. We didn't calculate whether a crystal would hold so much disorder. We compared about 680 of our results with about 3 defects for each 100 sites, in PBEsol, with the dilute limit by another method and program, which they needn't match exactly. In hosts with ample carriers, about 530 defects with no spin gave a median of 0.99 times that limit, with four fifths between 0.78 and 1.22 times, and all between 0.3 and 2.5. Another 70 weak scatterers, whose limit is under 5 µΩ·cm, gave 0.8 to 2.3 times, and 34 that were run with spin 0.2 to 1.9. In semimetals and other hosts with few carriers, 46 gave 0.1 to 3.3 times. That leaves out the cases that we call unresolved and ten whose guests lay in another place, and no larger amount was compared. The functionals share these errors, so their spread is no bound on them. This method narrowly passed its lab check on crystals. r²SCAN (or PBEsol, for three with moments) was off by a factor of 1.32 on average, where our limit for passing is 1.35, against the measured residual resistivities of 21 crystals with 2 to 26% of vacancies or solutes. It gave 0.6 to 1.3 times the measured value, but 3.5 times for one nitride whose perfect crystal is unstable. It put in the right order all ten pairs that differ only in amount, and whose measured values differ by over 20%. None had interstitials or exchanged atoms, and none was of NiAl, TiN, Ru, Mo, Rh or Ir."}, {"for": ["Pt on sites of Si", "Si on sites of Pt", "vacancies on sites of Pt", "vacancies on sites of Si"], "about": "The Kubo–Greenwood formula on plane-wave DFT in VASP, with our own extrapolation from an added scattering rate η to none, in three random supercells of about 200 sites, with their atoms at rest after relaxations by a learned potential and then PBEsol. The cells' scatter leaves a value unsure by several per cent or more, in all the methods alike, so close members' order is unsure. We didn't calculate whether a crystal would hold so much disorder. We compared about 680 of our results with about 3 defects for each 100 sites, in PBEsol, with the dilute limit by another method and program, which they needn't match exactly. In hosts with ample carriers, about 530 defects with no spin gave a median of 0.99 times that limit, with four fifths between 0.78 and 1.22 times, and all between 0.3 and 2.5. Another 70 weak scatterers, whose limit is under 5 µΩ·cm, gave 0.8 to 2.3 times, and 34 that were run with spin 0.2 to 1.9. In semimetals and other hosts with few carriers, 46 gave 0.1 to 3.3 times. That leaves out the cases that we call unresolved and ten whose guests lay in another place, and no larger amount was compared. The functionals share these errors, so their spread is no bound on them. This method narrowly passed its lab check on crystals. r²SCAN (or PBEsol, for three with moments) was off by a factor of 1.32 on average, where our limit for passing is 1.35, against the measured residual resistivities of 21 crystals with 2 to 26% of vacancies or solutes. It gave 0.6 to 1.3 times the measured value, but 3.5 times for one nitride whose perfect crystal is unstable. It put in the right order all ten pairs that differ only in amount, and whose measured values differ by over 20%. None had interstitials or exchanged atoms, and none was of NiAl, TiN, Ru, Mo, Rh or Ir."}], "members": [{"member": "O between the sites", "note": "Even with no defects, the shaken crystal's atoms ended 0.10 Å (rms) from the sites that another functional gave, so the host is unstable, or its structure depends on the functional. Its own distortion is in these values and in the perfect crystal's. In our other runs, in r²SCAN, this crystal distorted throughout a point defect's cell, so part of the value may come from the host's own distortion. In the relaxation up to 44% of a cell's atoms on sites moved by over 0.6 Å, so the lattice has partly rebuilt itself, and the name says only how it began. A cell changed its shape by 6%, which a film's surroundings might not allow. A relaxation stopped early, with forces of up to 0.28 eV/Å and pressures of up to 0.1 GPa.", "r²SCAN": 284.0, "PBEsol": 270.0, "LDA": 267.0}, {"member": "Pt on sites of Si", "note": "Even with no defects, the shaken crystal's atoms ended 0.10 Å (rms) from the sites that another functional gave, so the host is unstable, or its structure depends on the functional. Its own distortion is in these values and in the perfect crystal's. In our other runs, in r²SCAN, this crystal distorted throughout a point defect's cell, so part of the value may come from the host's own distortion. In the relaxation up to 16% of a cell's atoms on sites moved by over 0.6 Å, so the lattice has partly rebuilt itself, and the name says only how it began. A cell changed its shape by 8%, which a film's surroundings might not allow.", "r²SCAN": 165.0, "PBEsol": 162.0, "LDA": 161.0}, {"member": "Si on sites of Pt", "note": "Even with no defects, the shaken crystal's atoms ended 0.10 Å (rms) from the sites that another functional gave, so the host is unstable, or its structure depends on the functional. Its own distortion is in these values and in the perfect crystal's. In our other runs, in r²SCAN, this crystal distorted throughout a point defect's cell, so part of the value may come from the host's own distortion. In the relaxation up to 20% of a cell's atoms on sites moved by over 0.6 Å, so the lattice has partly rebuilt itself, and the name says only how it began. A cell changed its shape by 6%, which a film's surroundings might not allow. A relaxation stopped early, with forces of up to 0.27 eV/Å and pressures of up to 0.3 GPa.", "r²SCAN": 217.0, "PBEsol": 204.0, "LDA": 203.0}, {"member": "vacancies on sites of Pt", "note": "Even with no defects, the shaken crystal's atoms ended 0.10 Å (rms) from the sites that another functional gave, so the host is unstable, or its structure depends on the functional. Its own distortion is in these values and in the perfect crystal's. In our other runs, in r²SCAN, this crystal distorted throughout a point defect's cell, so part of the value may come from the host's own distortion. A cell changed its shape by 4%, which a film's surroundings might not allow.", "r²SCAN": 206.0, "PBEsol": 197.0, "LDA": 196.0}, {"member": "vacancies on sites of Si", "note": "Even with no defects, the shaken crystal's atoms ended 0.10 Å (rms) from the sites that another functional gave, so the host is unstable, or its structure depends on the functional. Its own distortion is in these values and in the perfect crystal's. In our other runs, in r²SCAN, this crystal distorted throughout a point defect's cell, so part of the value may come from the host's own distortion. A cell changed its shape by 6%, which a film's surroundings might not allow.", "r²SCAN": 166.0, "PBEsol": 159.0, "LDA": 157.0}], "agreement": {"margin": 2.0, "all methods": {"on_each_member's_sign": {"agree": 5, "disagree": 0}, "on_each_pair's_order": {"agree": 9, "disagree": 0, "too_close_to_tell": 1}}, "PBEsol against r²SCAN": {"on_each_member's_sign": {"agree": 5, "disagree": 0}, "on_each_pair's_order": {"agree": 9, "disagree": 0, "too_close_to_tell": 1}, "mean_difference": -9.2, "mean_absolute_difference_as_percent_of_the_mean_size": 4.4, "mean_absolute_difference_in_changes_between_members_as_percent_of_their_mean_size": 9.7}, "LDA against r²SCAN": {"on_each_member's_sign": {"agree": 5, "disagree": 0}, "on_each_pair's_order": {"agree": 9, "disagree": 0, "too_close_to_tell": 1}, "mean_difference": -10.8, "mean_absolute_difference_as_percent_of_the_mean_size": 5.2, "mean_absolute_difference_in_changes_between_members_as_percent_of_their_mean_size": 10.7}}}]}